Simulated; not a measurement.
{"film": "hydrogenated amorphous silicon carbonitride (SiCN:H) with 39% H", "guest": "Cr", "charge": "0", "method": "Plane-wave PAW DFT in our DFT code, at Γ, in fixed periodic cells with one added atom of the guest. Many starts were proposed by a learned potential, and r²SCAN found every structure here, with a cutoff of 330 eV, coarse grids and a held total spin. Energies are single points at those structures, with a free spin and the program's search for lower electronic states, in r²SCAN, r²SCAN+rVV10 and PBEsol at 570 eV, and in HSE06 and DD-PBE0 at 510 eV. (The cutoffs are smooth, and the program's warnings quote their upper ends, 10% higher.) Another method may prefer another site, spin or path than r²SCAN's. DD-PBE0 is PBE0 with 1/ε∞ of exact exchange, here 0.3. A full shell with a wide gap was tested for a magnetic state only in r²SCAN. There is no spin–orbit coupling, and no thermal or zero-point term. A cell's highest filled and lowest empty Kohn–Sham levels are given where they lie at the guest, shifted for its images, which can put them outside the gap.", "cells": "The film is modelled by 5 periodic cells, with no surface, which were chosen from 12 for a low energy and a wide gap. Each was built from chosen groups, with no dangling bond, by Wooten, Winer and Weaire's bond switching on our own rough springs, at a chosen 1.9 g/cm³, so its chemistry is assumed, and a deposited film has more defects. The learned potential PET-MAD-S 1.6 then relaxed each, with or without a brief anneal, and kept whichever of 50 or more local disturbances lowered it, and r²SCAN+rVV10 relaxed it to zero stress. This record uses 4 of them.", "check_against_measurements": "This film and charge haven't been checked. In the method's main check, which it missed, singly charged ions' barriers in SiO₂ and As₂Se₃ were about a quarter too low. Six looser comparisons were from 56% too low to 31% too high, and four disputed or doubtful measurements were missed by factors of 2 to 9.", "known_errors": "Cells' barriers scatter by a median 21% of their mean. A missed chain leaves a barrier too high, and a missed site too low. Searched twice as hard from another seed, 11 barriers under 2.8 eV moved by a mean of 7% (37% at worst). Higher ones are usually too high: 11 moved by a mean of 12% (39% at worst), mostly downwards. The RPA, at r²SCAN's structures, differed from 113 full shells' barriers by a mean of 4%, and VASP's r²SCAN from 14 barriers by 1%. In cells four times as large, 9 barriers at charge +1 moved by a mean of 1.4%, and 3 other saddles weren't found again. Real films have rarer and deeper traps, and other defects, than a few small cells do.", "film_alone": {"atoms_in_a_cell": {"Si": 36, "N": 22, "C": 28, "H": 54}, "density_g_per_cm3": 1.89, "r²SCAN_permittivity_at_Γ_as_a_median_of_three_cells": {"static": 4.92, "optical": 3.31}, "gap_at_Γ_eV": {"r²SCAN": 4.04, "r²SCAN+rVV10": 3.95, "PBEsol": 3.52, "HSE06": 4.76, "DD-PBE0": 5.89}}, "definitions": "A cell's barrier is the highest top on the lowest chain of hops found that takes the guest from its lowest site to a site at least 10 Å away, and counts from the lowest site. The search, in r²SCAN, pulled the guest from the low sites in many directions, ran elastic bands between some of them, converged the saddles that mattered, and relaxed to both sides of each. The other methods were run only at the first site and r²SCAN's one or two highest tops, so they can miss their own highest. It's that atom's own barrier, with no field and no other defect. The charge is the whole cell's, and the barrier has no correction for its images. The film's strain energy is that of its atoms as they stand, with the guest taken away, over the untouched film. Its lasting change compares the last site with the first, each emptied and relaxed. Two of the film's atoms count as bonded up to 0.33 Å over their covalent radii's sum, unless both are Si, Ge, B or P and they share two or more N, O or C neighbours. A bond is listed as broken or made only if their distance also changes by over 0.5 Å, and a metal's contacts with metals, Si or Ge aren't listed.", "this_charge's_mean_energy_over_the_stablest_at_mid-gap_eV": {"r²SCAN": 0.0, "HSE06": 0.0}, "mean_barrier_eV": {"r²SCAN": 2.57, "r²SCAN+rVV10": 2.56, "PBEsol": 2.46, "HSE06": 2.6, "DD-PBE0": 2.65}, "methods_spread_percent_of_r²SCAN's": 7, "methods_agree_on_the_cells'_order": false, "rates": {"about": "log₁₀ of the rate a second of such a move, from each method's mean barrier, with an assumed prefactor of 10¹³ a second, no field, and the film and the charge unchanged. An error of 0.2 eV is 1.5 powers of ten at 400 °C.", "100 °C": {"r²SCAN": -21.7, "r²SCAN+rVV10": -21.6, "PBEsol": -20.2, "HSE06": -22.1, "DD-PBE0": -22.8, "r²SCAN's_slowest_and_fastest_cells": [-27.8, -19.3]}, "400 °C": {"r²SCAN": -6.2, "r²SCAN+rVV10": -6.2, "PBEsol": -5.4, "HSE06": -6.5, "DD-PBE0": -6.8, "r²SCAN's_slowest_and_fastest_cells": [-9.6, -4.9]}}, "by_cell": {"cell 1": {"search": "103 pulls and 7 bands met 102 sites and 12 converged saddles, in 6,795 force calls, of which the last 4,343 gained little or nothing.", "barrier_eV": {"r²SCAN": 2.46, "r²SCAN+rVV10": 2.44, "PBEsol": 2.73, "HSE06": 2.48, "DD-PBE0": 2.48}, "r²SCAN": {"lowest_site": {"film's_bonds_changed": {"broken": {"Si–C": 1}}, "neighbours_Å": "C 2.17, N 2.29, Si 2.41, N 2.46", "guest's_Bader_charge_e": 0.94, "cell's_moment_μB": 4.0, "guest's_Hirshfeld_moment_μB": 3.7, "highest_filled_level": {"over_the_film's_valence_edge_eV": 1.25, "share_on_the_guest": 0.68}, "lowest_empty_level": {"over_the_film's_valence_edge_eV": 3.02, "share_on_the_guest": 0.48}, "film's_strain_energy_eV": 3.54, "atoms_within_3.6_Å_of_the_guest_xyz": "C -1.98 -0.76 0.43; N 0.48 -1.04 -1.99; Si -0.76 2.13 0.83; N 2.40 -0.44 -0.32; H 0.19 -0.15 2.68; Si -1.14 -2.40 0.47; Si 1.69 -1.88 -1.03; H 2.51 0.24 -1.08; C 0.69 -2.90 0.12; H -0.88 1.84 -2.43; Si -0.93 -2.03 -2.41; Si -3.09 -0.64 -1.07; H 0.28 3.20 0.99; N -1.40 1.94 2.46; H 2.36 -0.75 2.38; H 1.22 1.24 -3.01; N -1.87 2.96 -0.31; Si -0.97 0.53 3.35; H 1.27 -3.14 1.02"}, "highest_top": {"distance_from_the_lowest_site_Å": 9.1, "film's_bonds_changed_since_then": {"broken": {"Si–H": 1}, "made": {"Si–C": 1}}, "neighbours_Å": "H 1.71, H 2.18, H 2.19", "guest's_Bader_charge_e": 0.7, "cell's_moment_μB": 4.0, "guest's_Hirshfeld_moment_μB": 4.54, "highest_filled_level": {"over_the_film's_valence_edge_eV": 1.8, "share_on_the_guest": 0.73}, "film's_strain_energy_eV": 4.11, "atoms_within_3.6_Å_of_the_guest_xyz": "H -1.70 -0.22 -0.01; H 1.71 0.35 -1.30; H 1.16 0.78 1.68; C 2.19 1.17 -0.74; H -1.68 -1.68 -1.40; H 1.63 2.09 -0.89; N 1.53 -2.40 -0.26; H -1.68 -2.21 0.76; H -0.87 0.59 -2.67; Si 2.54 0.92 1.05; H 1.38 -1.10 2.41; Si 0.58 -3.04 1.09; N -1.44 -2.49 -2.01; C -1.21 -3.20 0.84; C 1.13 -2.13 2.62"}, "hops": [{"top_eV": 1.67, "top_is": "the highest point of a pull or a band, as no saddle converged", "neighbours_at_the_top_Å": "H 2.19, N 2.22, N 2.28, Si 2.49", "next_site_eV": 0.5, "neighbours_there_Å": "H 1.65, N 2.22, N 2.23, H 2.24, Si 2.40", "guest_moves_Å": 1.5, "film's_largest_move_Å": 1.9}, {"top_eV": 1.8, "neighbours_at_the_top_Å": "H 1.64, H 2.01, H 2.29, N 2.38, Si 2.46", "next_site_eV": 1.3, "neighbours_there_Å": "H 1.69, H 2.02, N 2.08, H 2.24, Si 2.50", "guest_moves_Å": 2.8, "film's_largest_move_Å": 3.4, "lesser_sites_passed": 1}, {"top_eV": 1.86, "neighbours_at_the_top_Å": "H 1.69, H 1.90, H 2.15, H 2.18, Si 2.50", "next_site_eV": 1.03, "neighbours_there_Å": "H 1.70, H 2.08, H 2.19, N 2.25, Si 2.65", "guest_moves_Å": 2.8, "film's_largest_move_Å": 5.0}, {"top_eV": 2.46, "neighbours_at_the_top_Å": "H 1.71, N 2.53, N 2.62, Si 2.66", "next_site_eV": 2.19, "neighbours_there_Å": "H 1.71, H 2.18, N 2.26, H 2.29", "guest_moves_Å": 4.9, "film's_largest_move_Å": 2.7, "lesser_sites_passed": 1}, {"top_eV": 2.46, "neighbours_at_the_top_Å": "H 1.71, H 2.18, H 2.19", "next_site_eV": 2.16, "neighbours_there_Å": "H 1.73, N 2.21, N 2.47", "guest_moves_Å": 5.3, "film's_largest_move_Å": 5.1, "lesser_sites_passed": 2}], "film's_bonds_changed_at_the_end": {"broken": {"Si–H": 1}, "made": {"Si–C": 1}}, "lasting_change_in_the_film_eV": 1.03}}, "cell 2": {"search": "122 pulls and 4 bands met 102 sites and 10 converged saddles, in 6,505 force calls, of which the last 4,199 gained little or nothing.", "barrier_eV": {"r²SCAN": 2.4, "r²SCAN+rVV10": 2.4, "PBEsol": 2.03, "HSE06": 2.51, "DD-PBE0": 2.6}, "r²SCAN": {"lowest_site": {"film's_bonds_changed": {"broken": {"N–H": 1}}, "neighbours_Å": "H 1.68, N 1.97, N 2.22", "guest's_Bader_charge_e": 1.2, "cell's_moment_μB": 4.0, "guest's_Hirshfeld_moment_μB": 3.71, "highest_filled_level": {"over_the_film's_valence_edge_eV": 0.96, "share_on_the_guest": 0.62}, "lowest_empty_level": {"over_the_film's_valence_edge_eV": 2.97, "share_on_the_guest": 0.58}, "film's_strain_energy_eV": 5.07, "atoms_within_3.6_Å_of_the_guest_xyz": "H -0.11 -0.17 -1.67; N 0.18 1.96 0.04; N 0.12 -0.41 2.18; H -2.22 0.90 0.08; H 2.49 -0.82 0.09; H 0.28 -2.66 -0.08; H -0.78 -0.77 2.49; H -2.48 -0.52 1.13; H -0.94 -2.41 1.18; Si 1.22 -1.76 2.02; C 0.07 -2.77 0.99; C -2.74 0.53 0.96; C 2.68 -1.02 1.16; H 2.71 1.24 -1.02; Si -0.51 2.95 -1.13; Si 1.17 2.88 1.11; Si 0.50 0.95 3.17; N 1.83 1.70 2.26"}, "highest_top": {"distance_from_the_lowest_site_Å": 3.1, "film's_bonds_changed_since_then": "none", "neighbours_Å": "H 1.68, H 1.78, H 2.06, H 2.11, N 2.25", "guest's_Bader_charge_e": 1.19, "cell's_moment_μB": 4.0, "guest's_Hirshfeld_moment_μB": 3.73, "highest_filled_level": {"over_the_film's_valence_edge_eV": 0.21, "share_on_the_guest": 0.57}, "lowest_empty_level": {"over_the_film's_valence_edge_eV": 2.91, "share_on_the_guest": 0.55}, "film's_strain_energy_eV": 6.54, "atoms_within_3.6_Å_of_the_guest_xyz": "H -0.07 -1.66 0.29; H -0.29 -1.24 -1.24; H 1.02 0.29 1.77; H -0.87 0.11 1.92; N 0.86 1.90 -0.84; C -0.51 -0.58 -2.16; C 0.13 -0.11 2.31; H -0.61 2.27 0.58; H 1.22 1.47 -1.70; H 0.36 -0.14 -2.66; H 0.22 -1.18 2.50; N -1.61 2.17 0.75; Si 2.25 2.19 0.27; H -0.75 -1.47 -2.76; Si -2.17 0.32 -2.49; N 2.87 1.15 1.37; H -3.18 -0.34 -1.62"}, "hops": [{"top_eV": 2.4, "top_is": "the highest point of a pull or a band, as no saddle converged", "neighbours_at_the_top_Å": "H 1.68, H 1.78, H 2.06, H 2.11, N 2.25", "next_site_eV": 1.37, "neighbours_there_Å": "H 1.66, H 1.90, N 2.01, N 2.23, H 2.24", "guest_moves_Å": 4.1, "film's_largest_move_Å": 4.9}, {"top_eV": 2.04, "neighbours_at_the_top_Å": "H 1.64, H 1.93, H 2.05, N 2.13", "next_site_eV": 0.86, "neighbours_there_Å": "H 1.68, H 1.85, N 2.12, N 2.16", "guest_moves_Å": 2.8, "film's_largest_move_Å": 1.2, "lesser_sites_passed": 1}, {"top_eV": 2.36, "neighbours_at_the_top_Å": "H 1.60, H 1.76, H 1.86, N 1.98", "next_site_eV": 1.38, "neighbours_there_Å": "H 1.67, H 1.92, H 1.93, N 2.04, N 2.24", "guest_moves_Å": 3.3, "film's_largest_move_Å": 6.2, "lesser_sites_passed": 2}, {"top_eV": 1.86, "neighbours_at_the_top_Å": "H 1.65, H 2.00, N 2.13, N 2.48, N 2.53, Si 2.56, Si 2.63", "next_site_eV": 0.2, "neighbours_there_Å": "H 1.70, C 2.15, N 2.20, N 2.20", "guest_moves_Å": 2.8, "film's_largest_move_Å": 1.0, "lesser_sites_passed": 1}], "film's_bonds_changed_at_the_end": {"broken": {"Si–C": 1}, "made": {"Si–N": 1}}, "lasting_change_in_the_film_eV": 0.1}}, "cell 3": {"search": "14 paths that a learned potential proposed, 238 pulls (73 of them drawing together atoms of the film that had lost a bond) and 9 bands met 179 sites and 46 converged saddles, in 14,570 force calls, of which the last 7,421 gained little or nothing.", "barrier_eV": {"r²SCAN": 3.02, "r²SCAN+rVV10": 3.0, "PBEsol": 2.34, "HSE06": 3.1, "DD-PBE0": 3.24}, "r²SCAN": {"lowest_site": {"film's_bonds_changed": {"broken": {"N–H": 1}}, "neighbours_Å": "H 1.64, N 2.00, N 2.15", "guest's_Bader_charge_e": 1.16, "cell's_moment_μB": 4.0, "guest's_Hirshfeld_moment_μB": 3.71, "highest_filled_level": {"over_the_film's_valence_edge_eV": 1.06, "share_on_the_guest": 0.68}, "lowest_empty_level": {"over_the_film's_valence_edge_eV": 3.33, "share_on_the_guest": 0.51}, "film's_strain_energy_eV": 5.1, "atoms_within_3.6_Å_of_the_guest_xyz": "H -1.02 0.38 -1.23; N -0.92 -0.14 1.77; N 1.68 -0.48 -1.24; H 2.03 0.08 1.60; H -1.19 -2.30 0.42; H 1.50 2.06 0.69; Si -1.09 -1.84 1.85; C 2.69 -0.73 1.26; Si 1.70 0.46 -2.72; Si 3.30 -0.33 -0.44; Si 1.91 -2.44 1.45; Si 2.13 -2.20 -1.53; H -0.07 3.34 -0.79; Si -0.94 0.72 3.24; N 1.61 -3.14 -0.18; H -1.11 -1.81 -2.83; N 1.87 2.03 -2.21"}, "highest_top": {"distance_from_the_lowest_site_Å": 7.7, "film's_bonds_changed_since_then": {"made": {"N–H": 1}}, "neighbours_Å": "H 1.70, H 2.17, N 2.38, C 2.44, Si 2.68", "guest's_Bader_charge_e": 0.76, "cell's_moment_μB": 4.0, "guest's_Hirshfeld_moment_μB": 3.7, "highest_filled_level": {"over_the_film's_valence_edge_eV": 2.88, "share_on_the_guest": 0.3}, "film's_strain_energy_eV": 1.05, "atoms_within_3.6_Å_of_the_guest_xyz": "H -0.52 -1.57 -0.39; H 1.07 0.19 1.87; C -1.71 -1.48 0.19; N -0.64 1.36 -1.85; C -1.81 1.14 1.18; C 1.23 1.29 1.96; Si -2.02 1.60 -0.73; Si -1.95 -0.67 1.85; N 2.26 1.45 -0.86; Si 0.92 2.13 -1.78; Si -0.44 2.20 2.05; H -1.79 -2.58 0.27; H 0.44 -0.67 -3.07; Si 2.68 1.77 0.85; Si -0.58 0.36 -3.40; Si -3.33 -1.02 -0.75; H 2.87 -2.15 -0.31"}, "hops": [{"top_eV": 2.59, "neighbours_at_the_top_Å": "H 1.71, H 1.72, N 2.14, N 2.58", "next_site_eV": 0.73, "neighbours_there_Å": "H 1.71, C 2.09, N 2.17", "guest_moves_Å": 2.1, "film's_largest_move_Å": 2.4}, {"top_eV": 2.58, "neighbours_at_the_top_Å": "H 1.67, N 2.04, N 2.05, C 2.16", "next_site_eV": 1.41, "neighbours_there_Å": "H 1.84, N 1.92, H 1.94, N 2.10", "guest_moves_Å": 2.5, "film's_largest_move_Å": 2.9, "lesser_sites_passed": 5}, {"top_eV": 2.43, "neighbours_at_the_top_Å": "N 2.03, C 2.08, H 2.14, N 2.16, Si 2.37", "next_site_eV": 0.78, "neighbours_there_Å": "C 2.06, N 2.12, H 2.30, Si 2.47", "guest_moves_Å": 1.8, "film's_largest_move_Å": 2.0, "lesser_sites_passed": 1}, {"top_eV": 3.02, "neighbours_at_the_top_Å": "H 1.70, H 2.17, N 2.38, C 2.44, Si 2.68", "next_site_eV": 1.04, "neighbours_there_Å": "H 1.67, C 2.14, N 2.31", "guest_moves_Å": 6.6, "film's_largest_move_Å": 2.6, "lesser_sites_passed": 8}, {"top_eV": 2.67, "neighbours_at_the_top_Å": "H 1.72, N 2.30, N 2.61", "next_site_eV": 0.9, "neighbours_there_Å": "H 2.00, C 2.09, H 2.14, Si 2.53", "guest_moves_Å": 3.7, "film's_largest_move_Å": 1.8, "lesser_sites_passed": 2}, {"top_eV": 2.75, "neighbours_at_the_top_Å": "H 1.94, H 2.15, H 2.19, N 2.27, Si 2.63", "next_site_eV": 1.46, "neighbours_there_Å": "N 2.06, C 2.15, N 2.33, Si 2.35, Si 2.44, N 2.65", "guest_moves_Å": 3.2, "film's_largest_move_Å": 2.0, "lesser_sites_passed": 1}], "film's_bonds_changed_at_the_end": {"broken": {"Si–C": 1}, "made": {"N–H": 1}}, "lasting_change_in_the_film_eV": 0.0}}, "cell 4": {"search": "128 pulls and 7 bands met 84 sites and 14 converged saddles, in 6,502 force calls, of which the last 3,977 gained little or nothing.", "barrier_eV": {"r²SCAN": 2.4, "r²SCAN+rVV10": 2.39, "PBEsol": 2.73, "HSE06": 2.31, "DD-PBE0": 2.27}, "r²SCAN": {"lowest_site": {"film's_bonds_changed": {"broken": {"Si–C": 1}}, "neighbours_Å": "C 2.09, H 2.18, Si 2.37", "guest's_Bader_charge_e": 0.81, "cell's_moment_μB": 4.0, "guest's_Hirshfeld_moment_μB": 3.95, "highest_filled_level": {"over_the_film's_valence_edge_eV": 0.73, "share_on_the_guest": 0.69}, "lowest_empty_level": {"over_the_film's_valence_edge_eV": 2.75, "share_on_the_guest": 0.37}, "film's_strain_energy_eV": 1.28, "atoms_within_3.6_Å_of_the_guest_xyz": "C 1.87 0.71 -0.60; H -2.01 0.70 -0.46; Si -0.61 1.81 1.40; C -2.26 1.09 0.56; H -0.39 0.31 -2.70; H 1.35 -1.21 2.32; Si 2.99 -0.18 0.58; H 1.07 -2.90 -0.13; Si 1.74 2.58 -0.39; H 0.40 -2.63 -1.75; Si 2.07 0.51 -2.47; C 0.28 3.31 0.56; C 0.39 0.87 -3.26; C 2.40 -0.89 2.32; C 1.25 -3.07 -1.20; H -2.85 -2.01 -0.86"}, "highest_top": {"distance_from_the_lowest_site_Å": 6.6, "film's_bonds_changed_since_then": "none", "neighbours_Å": "H 1.94, H 2.04", "guest's_Bader_charge_e": 0.85, "cell's_moment_μB": 4.0, "guest's_Hirshfeld_moment_μB": 4.64, "lowest_empty_level": {"over_the_film's_valence_edge_eV": 2.13, "share_on_the_guest": 0.42}, "film's_strain_energy_eV": 1.83, "atoms_within_3.6_Å_of_the_guest_xyz": "H 0.02 1.27 -1.47; H -0.01 -0.85 -1.85; H 0.28 -2.24 -0.68; C -0.20 -1.90 -1.60; H -1.16 -1.21 1.91; H 1.70 1.11 2.04; H 2.61 -0.23 1.27; H 1.42 -0.59 2.54; C 2.17 0.13 2.21; Si -1.07 1.35 -2.58; N -2.54 1.15 -1.73; H 2.94 -0.15 -1.61; H -0.75 2.24 2.61; C -1.32 -1.48 2.96; Si -2.03 -2.40 -1.74"}, "hops": [{"top_eV": 2.13, "neighbours_at_the_top_Å": "C 2.25, Si 2.34, Si 2.55", "next_site_eV": 1.88, "neighbours_there_Å": "H 1.77, H 2.28, C 2.28, C 2.42, Si 2.68", "guest_moves_Å": 3.9, "film's_largest_move_Å": 0.6}, {"top_eV": 2.4, "neighbours_at_the_top_Å": "H 1.94, H 2.04", "next_site_eV": 1.37, "neighbours_there_Å": "N 2.20, N 2.27, N 2.61", "guest_moves_Å": 4.7, "film's_largest_move_Å": 0.2, "lesser_sites_passed": 1}, {"top_eV": 1.71, "top_is": "the highest point of a pull or a band, as no saddle converged", "neighbours_at_the_top_Å": "H 1.83, N 2.14, H 2.22, Si 3.02", "next_site_eV": 1.67, "neighbours_there_Å": "H 1.85, N 2.12, N 2.39", "guest_moves_Å": 2.7, "film's_largest_move_Å": 1.1}], "film's_bonds_changed_at_the_end": "none", "lasting_change_in_the_film_eV": 0.0}}}, "doubts": ["Some of these results are doubtful; see the notes after them."], "notes_on_the_results": {"doubts": ["In cell 1 the guest leaves the film damaged, so a lower way probably exists, which may be a collective one.", "The highest top in cell 2 is the highest point of a pull or a band, as no saddle converged, so it's rough, and more often too high than too low."]}, "run_times": ["further relaxations at one charge, in r²SCAN at the searches' cutoff, in our DFT code, 4 runs (141 atoms): 159 to 220 s each on one H100.", "a stretch of the search for hops, in r²SCAN at the searches' cutoff, in our DFT code, 5 runs (141 atoms): 537 to 1,683 s each on one H100.", "single points in r²SCAN, with the search for lower states, in our DFT code, 13 runs (140 to 141 atoms): 46 to 650 s each on 8 vCPUs (AMD EPYC 9755).", "single points in r²SCAN, then r²SCAN+rVV10, then PBEsol, with the search for lower states, in our DFT code, 10 runs (141 atoms): 165 to 290 s each on 8 vCPUs (AMD EPYC 9755).", "single points in HSE06, then DD-PBE0, with the search for lower states, in our DFT code, 10 runs (141 atoms): 27 to 41 s each on one H100.", "relaxations of the film with the guest taken out, in r²SCAN at the searches' cutoff, in our DFT code, 4 runs (140 atoms): 206 to 607 s each on 4 vCPUs (AMD EPYC 9755).", "searches for saddles and their ends with a learned potential, and not DFT, 2 runs (141 atoms): 969 to 1,025 s each on one shared H100.", "saddles from proposed paths, in r²SCAN at the searches' cutoff, in our DFT code (141 atoms): 630 s on one H100.", "bands that could complete a lower chain, in r²SCAN at the searches' cutoff, in our DFT code, 2 runs (141 atoms): 65 to 66 s each on one H100."]}